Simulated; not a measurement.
{"formula": "Ba3CaSn2", "space_group": "Ibam", "property": "dielectric response", "method": {"name": "r²SCAN perturbation theory, at 0 K", "program": "dft", "known_error": "In our tests against measurements, in r²SCAN, electronic permittivities of main-group and closed-shell compounds were typically 4% too high (65 crystals), and static ones from 20 to 40 were 16% off (20, mostly measured at room temperature)."}, "notes": ["In our tests on crystals that have gaps under 1.5 eV and no Pb or Bi, the electronic permittivity was up to 40% off.", "The indices and the reflectance, at normal incidence, hold well below the gap and above the vibrations, and the polarisability is by Clausius and Mossotti's relation. A single permittivity is a mean over directions, and the single index and the reflectance follow from the mean electronic permittivity. The principal indices are listed lowest first, and the birefringence is their spread.", "Tensors have x along a and y in the plane of a and b, and a Born tensor is that of the atom at its site's listed position, with a row for each direction of the field. An element's sites are numbered in the structure's order.", "The listed frequencies are harmonic, at Γ and transverse, with each degenerate set given once. Stability away from Γ wasn't calculated.", "The values leave out spin–orbit coupling."], "caution": "Some of these results are doubtful; see the notes after them.", "values": {"static_permittivity": 29.6, "electronic_permittivity": 14.7, "ionic_permittivity": 14.9, "refractive_index": 3.83, "principal_refractive_indices": [3.753, 3.846, 3.888], "birefringence": 0.135, "reflectance_below_the_gap": 0.343, "electronic_polarisability_Å3_per_formula_unit": 50.4, "static_permittivity_tensor": [[31.8, 0, 0], [0, 22.1, 0], [0, 0, 34.8]], "electronic_permittivity_tensor": [[15.1, 0, 0], [0, 14.8, 0], [0, 0, 14.1]], "born_charges_e": [{"site": "Ba1", "mean": 0.98, "tensor": [[1.06, 0, 0], [0, 0.88, 0], [0, 0, 0.99]]}, {"site": "Ba2", "mean": 2.55, "tensor": [[2.5, -0.26, 0], [-0.44, 2.7, 0], [0, 0, 2.47]]}, {"site": "Ca", "mean": 1.68, "tensor": [[1.86, 0, 0], [0, 1.65, 0], [0, 0, 1.54]]}, {"site": "Sn", "mean": -3.88, "tensor": [[-3.95, -0.05, 0], [0.08, -3.96, 0], [0, 0, -3.74]]}], "infrared_active_frequencies_cm-1": [39, 41, 54, 58, 74, 78, 100, 103, 110, 111, 132, 157, 164], "permittivity_that_each_adds": [2.64, 5.65, 0.09, 1.6, 0.04, 0.62, 1.01, 0.47, 1.07, 0.57, 0.65, 0.2, 0.26], "other_optical_frequencies_cm-1": [41, 43, 46, 48, 57, 58, 61, 70, 72, 79, 81, 83, 89, 97, 102, 109, 115, 141, 152, 190], "highest_polar_longitudinal_frequency_cm-1": 170}, "structure": {"cell": {"a": 7.947, "b": 17.17, "c": 7.553}, "sites": [["Ba", "4a", 0, 0, 0.25], ["Ba", "8j", 0.2141, 0.3167, 0], ["Ca", "4b", 0.5, 0, 0.25], ["Sn", "8j", 0.2264, 0.6164, 0]], "relaxed_in": "r²SCAN", "starting_structure": "a calculated one from the Alexandria database"}, "ground_state": {"method": "r²SCAN", "program": "dft", "energy_above_hull_meV_per_atom": 58, "magnetic_order": "none"}, "notes_on_the_results": {"notes": ["The k-mesh may be coarse for the vibrations. It wasn't refined further, since a small error in their forces would change the static permittivity by under 4%.", "The least direct gap is only 0.31 eV in r²SCAN, whose gaps are usually too narrow, so the electronic permittivity and the figures that grow with it may be too large. In our tests r²SCAN's ε∞ was 7% above measurement in GaAs, but 29% in Cu₂O, whose band edge has d states.", "Of the 14.9 that the ions add to the mean permittivity, 5.65 comes from the vibration at 41 cm⁻¹ (kinetic energy 78% Ba and 21% Sn), 2.64 from that at 39 cm⁻¹ (61% Ba and 34% Sn) and 1.60 from that at 58 cm⁻¹ (75% Ba and 25% Sn). The polar vibrations' mean frequency, weighted by what each adds and taken over inverse squares, is 50 cm⁻¹.", "The lowest optical vibration's kinetic energy is 61% Ba and 34% Sn, and the highest one's 97% Ca.", "The structure's symmetry forbids piezoelectricity.", "The remaining notes are on the crystal's structure and ground state.", "In r²SCAN, a gap as narrow as this crystal's is often half the real one, or less."]}, "run_times": {"this_property": ["r²SCAN DFPT Γ-point phonons, permittivity and Born charges with their ground state (12 atoms, 75 k-points, 600-point k-mesh for the density and further k-points of its own for the field's response): 4.0 min on 16 vCPUs (Intel Xeon)."]}}